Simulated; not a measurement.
{"defect": "a dangling bond on Ge, backed by three Ge", "place": "0.9 Å into the Ge from interface 1, Ge(110) under GeO₂", "stack": "GeO₂ on Ge(110)", "series": ["the dangling bonds of one stack, in a stack of GeO₂ on Ge(110)"], "model": "The clean cell has 202 atoms and is 11.4 × 12.0 Å in the plane. It repeats 16 Å of Ge and 12 Å of amorphous GeO₂, with no vacuum. In the plane the Ge has r²SCAN's lattice constant (a = 5.677 Å). The film is one small, fully bonded network of about 3.7 g/cm³, which stands in for the glass. The channel's atoms with one, two and three bonds to O number 10, 0 and 1 at interface 1, and 10, 0 and 1 at interface 2. The cell is one of 48 networks that were annealed by switching bonds under a model of springs, with four H atoms on chosen sorts of site. The learned potential PET-MAD relaxed the lowest, and r²SCAN chose among eight for a low energy, a clean gap, a small field in the channel and a usual density. The cell was aged until 47 anneals and pushes with PET-MAD proposed nothing that r²SCAN put 0.01 eV lower. r²SCAN then relaxed its atoms and its period. A real interface has many local structures, and this is only one.", "method": "Plane-wave PAW DFT in our DFT code, with waves that fade out about a cutoff of 510 eV and end at 561, the one k-point (¼, ¼, ¼) and 0.01 eV of Gaussian smearing. The meta-GGA r²SCAN and the screened hybrid HSE06 each relaxed all the atoms, at a fixed lattice. The learned potential PET-MAD, which knows no charge, relaxed 10 starts near this site and proposed 2 forms. Rough neutral single points, and then the relaxed states' orbitals, suggested which charges could be stable with the Fermi level between about -1.6 and 2.0 eV on HSE06's scale below. No charge past ±4 was tried, nor past ±2 in a cell that differs from the clean one only by an O atom or an added H. r²SCAN relaxed the likeliest forms, and some that were built by rule, with the charge +1, 0 or −1. HSE06 relaxed the lowest of them and further starts, with the charge +1, 0 or −1. Each charge's lowest state was then solved again, in every functional, with a free spin and a search for lower electronic states. A charge counts only if it stays at the defect. Its periodic images are removed by this study's own solution of Komsa and Pasquarello's model, with a Gaussian charge and a fitted dipole between layers of calculated permittivity, lined up at the far atoms. As a check, HSE06 relaxed each state again in a cell of twice the area, without that search. A layer's band edges are calculated apart, in the same functional on a k-mesh, and lined up by the potential at its inner atoms. They are the bulk material's, and lack a thin layer's confinement, though a monolayer's are those of the lone sheet. A crystal's have r²SCAN's shift from spin–orbit coupling, which nothing else has, and a glass's lie in the tails of its bands. No energy has vibrations or temperature.", "known_errors": "Against 10 measured levels of dangling bonds at Si and SiC under SiO₂, HSE06 was 0.58 eV off on average (28% of the gap). That failed our check, as it did no better between like cases than predicting no change. On Si its +1/0 levels were on average 0.31 eV too low (28%), and its 0/−1 levels 0.13 eV too high (12%). On SiC those of a C adatom over a second-layer C, which may not be the measured centre, were 2.01 eV too high (62%). Against 46 measured levels of main-group defects in bulk crystals, placed in the middle of such stacks' channels, HSE06 gave a value for 43, and was 0.13 eV off on average (7% of the gap). That missed our marks, but beat predicting no change between like cases. Against 24 measured levels of transition metals placed likewise, HSE06 was 0.18 eV off on average (13% of the gap). That passed our check. Against 9 measured levels in insulators, which are less surely assigned, HSE06 gave a value for 7, and was 0.54 eV off on average (8% of the insulator's calculated gap), mostly too low. That missed our marks, but beat predicting no change between like cases. Against 36 measured valence offsets at insulators, HSE06 was 0.73 eV off on average (36% of their size), mostly too low. That missed our marks, but beat predicting no change between like cases. HSE06's isotropic hyperfine couplings were a median of 22% from 9 measured ones. That missed our marks, but beat predicting no change between like cases. This stack's HSE06 barrier for holes from Ge into amorphous GeO₂, as a mean over its interfaces, is 0.70 eV (17%) under the median of 3 laboratories' measurements, which span 0.9 eV. A 4×4 k-mesh moved r²SCAN's formation energies of seven defects by up to 0.03 eV (about 1%) in a stack on Si that is 12 Å wide, and a Si vacancy's by 0.18 eV (about 5%) in one of 11 Å. The search for forms had one round unless the method says two, and it can miss a lower one, above all in a glass. After one round, a harder search put some charge over 0.1 eV lower in r²SCAN in 18 of 70 random defects, by 0.55 eV on average (19% of those formation energies) and up to 1.3. After two, a third round did so in 8 of 50 others, by 0.47 eV on average (23% of those formation energies) and up to 1.0. A state with fewer than two unpaired electrons had our DFT code's light search for lower electronic states, and its standard one lowered none of 180 such states. In 139 defects, VASP's r²SCAN levels on the same structures differed by 0.02 eV on average (0.8% of the first layer's HSE06 gap).", "notes": ["It was made by taking an H atom off, so its formation energy counts from the passivated site.", "At a level outside the gap of Ge, one of the two charges would in time give its carrier to those bands. It stays at the defect here, since this thin cell's gap is wider or its own atoms hold it."], "conventions": "Edges, levels and orbitals count from each functional's own valence edge of Ge, where that layer comes nearest to the defect. A formation energy has the Fermi level there, and exchanges atoms with H₂ molecules. Atoms keep their numbers in the clean stack. The near atoms' places count from the defect's centre, with z across the layers. Each is at its periodic image nearest that, so a bond may cross the cell's edge. An IAO charge is an atom's charge in our DFT code's intrinsic atomic orbitals. A distortion includes any shift of whole layers against each other, which so small a cell can exaggerate.", "the_site_in_the_clean_stack_in_HSE06": {"atoms": [{"atom": "H97", "bonds_angstrom": ["Ge 1.530"], "iao_charge": 0.0}, {"atom": "Ge94", "bonds_angstrom": ["H 1.530", "Ge 2.423", "Ge 2.431", "Ge 2.435"], "bond_angles_degrees": [107.5, 108.9, 109.1, 110.0, 110.1, 111.2], "iao_charge": 0.04}]}, "band_edges_eV": {"HSE06": {"Ge": {"valence": 0.0, "conduction": 0.67}, "amorphous GeO₂": {"valence": -3.2, "conduction": 1.99}}, "HISS": {"Ge": {"valence": 0.0, "conduction": 0.93}, "amorphous GeO₂": {"valence": -3.65, "conduction": 2.63}}, "TASK": {"Ge": {"valence": 0.0, "conduction": 0.73}, "amorphous GeO₂": {"valence": -2.75, "conduction": 2.48}}, "r²SCAN": {"Ge": {"valence": 0.0, "conduction": 0.26}, "amorphous GeO₂": {"valence": -2.54, "conduction": 1.4}}, "G₀W₀ from HSE06, in the bulk crystal, on HSE06's scale, with no like correction to the defect's levels": {"known_error": "G₀W₀'s edges aren't shown to be better than the hybrids'.", "Ge": {"valence": -0.51, "conduction": 0.27}}}, "lowest held charges as the Fermi level rises through the gap of Ge": {"HSE06": ["0", "−1"], "HISS": ["0", "−1"], "TASK": ["−1"], "r²SCAN": ["−1"]}, "charge_transition_levels": [{"charges": "+1/0", "eV": {"HSE06": -0.23, "HISS": -0.15, "TASK": -0.51, "r²SCAN": -0.4}, "against Ge": {"under the valence edge": ["HSE06", "HISS", "TASK", "r²SCAN"]}, "in_HSE06": {"both_charges_can_be_the_lowest": true, "mass_weighted_distortion_angstrom_root_u": 4.4, "from the edges of Ge, eV": {"over_valence": -0.23, "under_conduction": 0.89}, "from the edges of amorphous GeO₂, eV": {"over_valence": 2.97, "under_conduction": 2.22}, "at the fixed atoms of charge +1": {"vertical_level_eV": 0.08, "relaxation_energy_eV": 0.31}, "eV in a cell of twice the area": -0.24}}, {"charges": "0/−1", "eV": {"HSE06": 0.11, "HISS": 0.39, "TASK": -0.05, "r²SCAN": -0.1}, "against Ge": {"in the gap": ["HSE06", "HISS"], "under the valence edge": ["TASK", "r²SCAN"]}, "in_HSE06": {"both_charges_can_be_the_lowest": true, "mass_weighted_distortion_angstrom_root_u": 5.3, "from the edges of Ge, eV": {"over_valence": 0.11, "under_conduction": 0.56}, "from the edges of amorphous GeO₂, eV": {"over_valence": 3.3, "under_conduction": 1.88}, "at the fixed atoms of charge 0": {"vertical_level_eV": 0.61, "relaxation_energy_eV": 0.5}, "at the fixed atoms of charge −1": {"vertical_level_eV": -0.23, "relaxation_energy_eV": 0.34}, "eV in a cell of twice the area": 0.09}}], "U = E(q+1) + E(q−1) − 2E(q), in eV, by q": {"0": {"HSE06": 0.34, "HISS": 0.54, "TASK": 0.47, "r²SCAN": 0.3}}, "charge_states": [{"charge": "+1", "formation_energy_eV": {"HSE06": 1.06, "HISS": 1.07, "r²SCAN": 1.19}, "in_HSE06": {"net_spin_moment_mu_B": 0, "atoms": [{"atom": "Ge94", "bonds_angstrom": {"Ge84": 2.41, "Ge91": 2.411, "Ge95": 2.428}, "bond_angles_degrees": [115.2, 116.7, 117.6], "iao_charge": 0.2, "iao_charge_in_the_clean_stack": 0.04}], "largest_move_of_a_host_atom_angstrom": {"within 5 Å": 0.37, "beyond": 0.09}, "localised_orbitals": [{"eV": 0.13, "spin": "both", "filling": 0.0, "share_on_the_near_atoms": 0.72, "largest_shares": {"Ge94": 0.42}}], "included_correction_for_periodic_images_eV": 0.05, "near_atoms_angstrom": {"Ge94": [0.25, 0.0, -0.35], "Ge84": [-1.43, 0.01, -2.07], "Ge95": [1.45, -2.08, -0.01], "Ge91": [1.48, 2.06, -0.11], "O158": [2.3, 1.89, 1.44], "O162": [2.31, -1.95, 1.52], "O157": [-0.61, 1.94, 2.8], "O199": [-2.78, 2.24, 1.13], "Ge103": [-1.41, 3.16, 1.78], "Ge76": [-2.91, -1.94, -1.78], "Ge89": [-0.05, 3.96, -0.07], "Ge75": [2.91, -1.89, -2.02], "Ge90": [-0.02, -4.03, 0.05], "Ge70": [0.05, 0.05, -4.07], "Ge74": [-2.73, 2.09, -2.23], "Ge73": [2.92, 2.04, -2.1], "O192": [-0.83, -3.73, 1.61]}}, "change of HSE06's formation energy in a cell of twice the area, eV": 0.02}, {"charge": "0", "formation_energy_eV": {"HSE06": 0.83, "HISS": 0.93, "r²SCAN": 0.79}, "in_HSE06": {"net_spin_moment_mu_B": 1, "atoms": [{"atom": "Ge94", "bonds_angstrom": {"Ge91": 2.426, "Ge84": 2.442, "Ge95": 2.446}, "bond_angles_degrees": [106.7, 108.1, 108.6], "iao_charge": 0.02, "iao_charge_in_the_clean_stack": 0.04}], "largest_move_of_a_host_atom_angstrom": {"within 5 Å": 0.07, "beyond": 0.03}, "hirshfeld_spins": {"Ge94": 0.52}, "hyperfine_couplings_MHz": [{"atom": "Ge94", "isotope": "Ge-73", "isotropic": -152.5, "principal_values": [-202.9, -127.5, -127.1]}, {"atom": "Ge70", "isotope": "Ge-73", "isotropic": -14.2, "principal_values": [-19.4, -11.8, -11.4]}, {"atom": "Ge75", "isotope": "Ge-73", "isotropic": -9.7, "principal_values": [-14.4, -7.5, -7.1]}, {"atom": "Ge95", "isotope": "Ge-73", "isotropic": 2.7, "principal_values": [-2.9, 5.2, 6.0]}], "localised_orbitals": [{"eV": 0.62, "spin": "down", "filling": 0.0, "share_on_the_near_atoms": 0.71, "largest_shares": {"Ge94": 0.37, "Ge95": 0.06}}], "included_correction_for_periodic_images_eV": 0.0, "near_atoms_angstrom": {"Ge94": [0.0, 0.0, 0.0], "Ge91": [1.44, 1.95, -0.12], "Ge84": [-1.38, 0.02, -2.02], "Ge95": [1.42, -1.99, -0.04], "O158": [2.29, 1.92, 1.44], "O162": [2.3, -1.97, 1.5], "O157": [-0.64, 1.97, 2.82], "O199": [-2.83, 2.3, 1.16], "Ge103": [-1.41, 3.17, 1.76], "Ge76": [-2.89, -1.91, -1.8], "Ge89": [-0.01, 3.92, -0.1], "Ge90": [0.02, -3.99, 0.02], "Ge75": [2.92, -1.91, -2.0], "Ge70": [0.03, 0.04, -4.04], "Ge74": [-2.71, 2.06, -2.22], "Ge73": [2.9, 2.03, -2.08], "O192": [-0.81, -3.75, 1.59]}}, "change of HSE06's formation energy in a cell of twice the area, eV": 0.01}, {"charge": "−1", "formation_energy_eV": {"HSE06": 0.94, "HISS": 1.32, "r²SCAN": 0.7}, "in_HSE06": {"net_spin_moment_mu_B": 0, "atoms": [{"atom": "Ge94", "bonds_angstrom": {"Ge91": 2.48, "Ge95": 2.491, "Ge84": 2.503}, "bond_angles_degrees": [93.4, 93.7, 96.5], "iao_charge": -0.09, "iao_charge_in_the_clean_stack": 0.04}], "largest_move_of_a_host_atom_angstrom": {"within 5 Å": 0.54, "beyond": 0.08}, "included_correction_for_periodic_images_eV": 0.06, "near_atoms_angstrom": {"Ge94": [-0.29, -0.03, 0.38], "Ge91": [1.35, 1.76, -0.11], "Ge95": [1.35, -1.85, -0.05], "Ge84": [-1.27, 0.02, -1.92], "O158": [2.26, 1.89, 1.43], "O162": [2.28, -1.95, 1.49], "O157": [-0.67, 2.01, 2.86], "Ge89": [0.03, 3.85, -0.13], "Ge76": [-2.85, -1.88, -1.82], "Ge103": [-1.4, 3.19, 1.74], "O199": [-2.89, 2.38, 1.2], "Ge90": [0.07, -3.96, 0.0], "Ge75": [2.89, -1.91, -1.97], "Ge70": [0.01, 0.03, -4.01], "Ge74": [-2.68, 2.02, -2.21], "Ge73": [2.86, 2.0, -2.04], "O192": [-0.77, -3.78, 1.58]}}, "change of HSE06's formation energy in a cell of twice the area, eV": -0.01}], "agreement_of_the_functionals": {"formation_energies_of_one_sign": "3 of 3"}, "run_times": ["r²SCAN relaxation in our DFT code, 6 runs (201 to 202 atoms): 109 to 329 s each on 16 vCPUs (AMD EPYC).", "search of the defect's forms with the learned potential PET-MAD (201 atoms): 93 s on 16 vCPUs (AMD EPYC).", "r²SCAN single point with a search for lower states in our DFT code, 4 runs (201 to 202 atoms): 86 to 176 s each on 32 vCPUs (AMD EPYC).", "r²SCAN rough single points on the proposed forms in our DFT code (201 atoms): 65 s on 16 vCPUs (AMD EPYC).", "HSE06 relaxation in our DFT code (202 atoms): 318 s on 32 vCPUs (AMD EPYC).", "HSE06 single point with a search for lower states in our DFT code, 6 runs (201 to 202 atoms): 47 to 56 s each on one H200.", "HSE06 relaxation in our DFT code, 3 runs (201 atoms): 19 to 27 s each on one H200.", "HSE06 single point with a search for lower states in our DFT code (201 atoms): 46 s on one H100.", "HISS single point with a search for lower states in our DFT code, 4 runs (201 to 202 atoms): 60 to 68 s each on one H200.", "TASK single point with a search for lower states in our DFT code, 4 runs (201 to 202 atoms): 105 to 195 s each on 32 vCPUs (AMD EPYC).", "HSE06 relaxation in our DFT code, 5 runs (403 to 404 atoms): 1,584 to 5,788 s each on 60 vCPUs (AMD EPYC, Intel Xeon)."]}